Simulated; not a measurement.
{"formula": "Zr6GaP2", "space_group": "P-62m", "property": "orbital make-up of the electronic states", "method": {"name": "r²SCAN, with Löwdin's projections of the states", "program": "our DFT code", "known_error": "In our tests on 61 crystals, our DFT code and VASP agreed within 0.05 eV on a centre and 1 point on a share nine times in ten, but another choice of orbitals often changes a share by 10 to 60% of itself, and typically moves a centre by 0.1 eV, or by 0.3 for an early metal's d and 0.7 for a metal's p."}, "notes": ["Our DFT code projects the states on free atoms' orbitals, made orthogonal by Löwdin's method, and our own script averages over energy, so counts and shares are approximate.", "A shell's centre is the mean energy of the middle 80% of its filled states, over all its element's atoms, and its marks are the means around their 10% and 90% points. Its count includes its share of the bonds, so a formally empty shell has one too.", "Energies are from the Fermi level, and states are counted down to −17 eV. A shell may have gaps between its marks, so its centre is a mean and needn't be a level. Weight in a distant band can pull a mark far out, and the centre too.", "Densities of states are of both spins, and are converged to about 5%, except beside narrow peaks and in dips. Those at the Fermi level are averaged over about 0.1 eV, so beside a steep edge they take in its tail.", "The rest of the states lies in shells that aren't named, such as most elements' outer s, or in no orbital, as between the atoms. Most metals' empty p shells aren't projected on, so their neighbours' counts and shares take in part of that weight."], "values": {"filled_shells": {"Zr 4d": {"electrons_per_atom": 3.1, "centre_eV": -1.7, "lower_mark_eV": -5.2, "upper_mark_eV": -0.4}, "Ga 4s": {"electrons_per_atom": 1.1, "centre_eV": -6.77, "lower_mark_eV": -7.3, "upper_mark_eV": -4.0}, "Ga 4p": {"electrons_per_atom": 2.4, "centre_eV": -2.05, "lower_mark_eV": -3.7, "upper_mark_eV": -0.7}, "P 3p": {"electrons_per_atom": 3.8, "centre_eV": -3.86, "lower_mark_eV": -4.9, "upper_mark_eV": -2.1}}, "states_at_the_fermi_level_per_eV_per_atom": 0.25, "mean_states_per_eV_per_atom_in_ranges_from_the_fermi_level": {"−1.5 to 0 eV": 0.98, "−0.3 to 0 eV": 0.44, "0 to 0.3 eV": 0.28, "0 to 1.5 eV": 0.62}, "shares_at_the_fermi_level_percent": {"Zr 4d": 89, "P 3p": 3, "Ga 4p": 2, "the rest": 5}, "states_at_the_fermi_level_per_eV_per_atom_of_its_element": {"Zr 4d": 0.34, "Ga 4s": 0.005, "Ga 4p": 0.05, "P 3p": 0.033}}, "structure": {"cell": {"a": 7.26, "c": 3.818}, "sites": [["Zr", "3f", 0.4136, 0, 0], ["Zr", "3g", 0.742, 0, 0.5], ["Ga", "1a", 0, 0, 0], ["P", "2d", "1/3", "2/3", 0.5]], "relaxed_in": "r²SCAN", "starting_structure": "a calculated one from the Alexandria database"}, "ground_state": {"method": "r²SCAN", "program": "our DFT code", "energy_above_hull_meV_per_atom": 48, "magnetic_order": "none"}, "notes_on_the_results": {"notes": ["Within 1.5 eV of the Fermi level the density of states, per eV and atom and averaged over about 0.1 eV, is highest (1.47) at −1.05 eV. It stays above half of that from −1.28 to −0.23 eV. Within 1.5 eV of the Fermi level it is lowest (0.15) at the lower end of that range."]}, "run_times": {"this_property": ["Our DFT code, r²SCAN single point with density of states (9 atoms, 324 k-points, 2,057-point k-mesh for the density of states): 22 s on 16 vCPUs (AMD EPYC)."]}}